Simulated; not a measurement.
{"formula": "GdV0.875Al0.125O3", "space_group": "Pnma", "property": "random alloy", "of": {"alloy": "GdV1-xAlxO3", "x": 0.125}, "method": {"name": "r²SCAN+U (U = 1 eV on V) on a special quasirandom cell of 80 atoms, at 0 K and without the entropy of mixing; the gap is HSE06's without spin–orbit coupling, from that cell's highest filled level to its lowest empty one", "program": "The DFT code, and icet 4.0 for the arrangement", "known_error": "In our tests on seven magnetic oxides of Ti or V, HSE06's gap was 0.9 to 2.2 eV wider than the measured one."}, "notes": ["The gap is that of one small arrangement, whose outermost levels may lie on a few atoms, so it can differ in a larger cell.", "In our tests two codes' mixing energies differed by up to 1.3 meV per atom, which here would be 0.06 eV in the interaction parameter.", "r²SCAN+U can choose the wrong magnetic order for an end member, or give one to a crystal that really has none.", "The cell holds only 2 Al atoms, so it is a rough stand-in for a random alloy.", "The distances are means over each shared site's 6 nearest atoms."], "structure": {"cell": {"a": 5.653, "b": 7.572, "c": 5.324}, "sites": [["Gd", "4c", 0.0653, 0.25, 0.4831], [{"V": 0.875, "Al": 0.125}, "4a", 0, 0, 0], ["O", "4c", 0.4662, 0.25, 0.6011], ["O", "8d", 0.1943, 0.5516, 0.6996]], "relaxed_in": "r²SCAN+U", "starting_structure": "one between the relaxed GdVO3 and GdAlO3, both begun in the structure of GdVO3, which is a calculated one from the Materials Project"}, "values": {"band_gap_eV": 2.32, "mixing_energy_meV_per_atom": 4.6, "interaction_parameter_eV_per_shared_site": 0.213, "formation_energy_eV_per_atom": -3.284, "net_spin_moment_μB_per_atom": 1.05, "mean_sizes_of_spin_moments_in_atomic_spheres_μB": {"Gd": 6.84, "V": 1.5}, "density_g_per_cm3": 7.38, "volume_Å3_per_atom": 11.39, "volume_above_vegards_law_percent": 0.1, "mean_nearest_neighbour_distances_Å": {"V–O": 2.02, "Al–O": 1.94}}, "ground_state": {"method": "r²SCAN+U", "program": "dft", "energy_above_hull_meV_per_atom": 5}, "notes_on_the_results": {"notes": ["The cell's spins were started in the ferrimagnetic order that was found for GdVO3, with its ions' orbitals filled as in the end members. Another cell, which was started in GdAlO3's order, gave a mixing energy of 7.4 meV per atom, at x = 0.125. No other start was tried, so a lower state may exist, and a real alloy's spins may be disordered. The mixing energy is taken from each end member's own lowest state, which for GdAlO3 is antiferromagnetic.", "Of its spins, 14 of the 14 on V ended against the net moment, and none had turned over.", "The structure is the supercell's average, in GdVO3's symmetry, and the atoms lie up to 0.13 Å from its sites. A learned potential took the relaxation's first steps, and DFT finished it.", "The formation energy is relative to ferromagnetic hcp Gd, V's fitted energy, fcc Al and O₂'s fitted energy."]}, "run_times": {"this_property": ["r²SCAN+U single point, 12 runs (20 atoms, spin-polarised): from 8 s (24 k-points, light settings) to 2.1 min (180 k-points) on 4 vCPUs, summing to 13 min.", "r²SCAN+U single point, 33 runs (spin-polarised, light settings): from 15 s to 1.8 min (both of those: 20 atoms, 90 k-points) on 16 vCPUs, summing to 22 min.", "r²SCAN+U search for the lowest filling of the orbitals, 2 runs (20 atoms, 18 k-points, spin-polarised, light settings): 48 s to 13 min each on 4 vCPUs (Intel Xeon).", "r²SCAN+U relaxation, 2 runs (20 atoms, spin-polarised): 80 s (36 k-points, 9 steps) and 5.1 min (180 k-points, 5 steps) on 4 vCPUs (Intel Xeon).", "r²SCAN+U relaxation (20 atoms, 90 k-points, spin-polarised, 4 steps): 23 s on 16 vCPUs (AMD EPYC).", "r²SCAN+U single point with band energies (20 atoms, 180 k-points, bands at 117 k-points, spin-polarised): 4 s on one H100 GPU.", "r²SCAN+U single point with band energies (20 atoms, 180 k-points, bands at 42 k-points, spin-polarised): 88 s on 4 vCPUs (Intel Xeon Platinum 8488C).", "The learned potential PET-OMat, first guess at the structure, which DFT may not use (20 atoms): 10 s on 4 vCPUs (AMD EPYC).", "r²SCAN single point, 10 runs (20 atoms, spin-polarised): from 17 s to 31 s (both of those: 54 k-points, light settings) on 4 vCPUs (Intel Xeon), summing to 3.8 min.", "r²SCAN single point, 11 runs (spin-polarised): from 7 s (40 atoms, 32 k-points, light settings) to 40 s (20 atoms, 200 k-points) on 16 vCPUs, summing to 3.0 min.", "r²SCAN relaxation, 2 runs (20 atoms, spin-polarised): 13 s (36 k-points, 6 steps) and 19 s (54 k-points, 5 steps) on 16 vCPUs (Intel Xeon).", "r²SCAN single point with band energies, 3 runs (20 atoms, 200 k-points, spin-polarised): from 26 s (bands at 22 k-points) to 41 s (bands at 81 k-points) on 16 vCPUs (Intel Xeon), summing to 1.8 min.", "The learned potential PET-OMat, relaxations of the shaken end members, with the choice of their supercell (80 atoms): 22 s on 4 vCPUs (AMD EPYC).", "icet and the learned potential PET-OMat, search for a special quasirandom structure, and its relaxation to start DFT from (80 atoms): 36 s on 4 vCPUs (AMD EPYC).", "r²SCAN+U relaxation, with its SCF unconverged (80 atoms, 3×3×3 k-mesh, spin-polarised): 79 min on 16 vCPUs (AMD EPYC).", "r²SCAN+U relaxation, unconverged (80 atoms, 3×3×3 k-mesh, spin-polarised, 6 steps): 4.8 h on 32 vCPUs (Intel Xeon).", "r²SCAN+U relaxation, unconverged (80 atoms, 3×3×3 k-mesh, spin-polarised, 6 steps): 53 min on 16 vCPUs (Intel Xeon).", "r²SCAN+U relaxation, 4 runs (80 atoms, spin-polarised): from 26 min (48 k-points, 10 steps) to 48 min (3×3×3 k-mesh, 7 steps) on 16 vCPUs, summing to 2.3 h.", "r²SCAN+U single point, 2 runs (80 atoms, 48 k-points, spin-polarised): 17 to 18 min each on 16 vCPUs.", "r²SCAN+U single point with band energies, 4 runs (80 atoms, 48 k-points, spin-polarised): from 14 min (bands at 60 k-points) to 27 min (bands at 66 k-points) on 16 vCPUs (Intel Xeon), summing to 80 min.", "HSE06 single point with band energies (80 atoms, 8 k-points, bands at 2 k-points, spin-polarised): 27 min on 32 vCPUs (Intel Xeon).", "Together these used 279 vCPU-hours and 4 s of an H100.", "Its runs, timed or not, include those on its pure end members."]}}